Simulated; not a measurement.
{"formula": "Na4Pu3MoN8", "space_group": "Cm", "property": "effective masses", "method": {"name": "r²SCAN without spin–orbit coupling or phonons, as the bare bands' conductivity masses, averaged over each edge's carriers at 300 K", "program": "The DFT code and BoltzTraP2 26.3.1", "known_error": "Our tests don't cover masses that fail their checks, or that are from a gap under 0.1 eV."}, "notes": ["Carrier masses, by BoltzTraP2 on the DFT code's bands in r²SCAN without spin–orbit coupling, whose gap is 0.08 eV. They are averaged over the carriers in all of a band edge's valleys at 300 K, with one relaxation time. The figures in these notes are only a guide, and aren't given as values.", "Values are capped at 50 mₑ. A heavier mass is only rough, and the interpolation's noise can make it far too light.", "The calculated cell is nearly 4 copies of a smaller one. That folds the bands, so the next band can be the same one, brought from another wavevector.", "In reality an actinide's 5f bands are much changed by spin–orbit coupling and by correlation, which are left out, so the figures for any edge that is made of them are only a rough guide.", "The remaining notes are on the crystal's structure and ground state.", "A partly filled 5f shell has several states in r²SCAN, and a calculation can end in one that is up to 0.1 eV per atom above the lowest, with another gap and another ranking of the magnetic orders. In our tests, r²SCAN's volumes for metals with moments on plutonium ran from 6% too small to 10% too large. An order of the 5f electrons can distort a crystal far more here than it really does: in our tests it strained a cubic one by 3.5%.", "The ground state's moments on plutonium are the spins alone, without the orbital moments that spin–orbit coupling brings. The real moments on plutonium, and their order, may be quite different, and in many such metals they vanish.", "r²SCAN puts the filled 5f levels of plutonium too high and the empty ones too low, so the real gap may be much wider than r²SCAN's.", "r²SCAN can choose the wrong magnetic order, or give one to a crystal that really has none."], "caution": "Some of these results are doubtful; see the notes after them.", "structure": {"cell": {"a": 11.987, "b": 6.614, "c": 6.811, "beta": 123.98}, "sites": [["Na", "2a", 0, 0, 0], ["Na", "2a", 0.4962, 0, 0.0035], ["Na", "4b", 0.2484, 0.2607, 0.0111], ["Pu", "2a", 0.4983, 0, 0.5034], ["Pu", "4b", 0.2494, 0.2522, 0.4984], ["Mo", "2a", 0.026, 0, 0.5281], ["N", "2a", 0.2102, 0, 0.711], ["N", "2a", 0.2648, 0, 0.3051], ["N", "2a", 0.7363, 0, 0.6915], ["N", "2a", 0.739, 0, 0.2886], ["N", "4b", 0.0129, 0.2261, 0.3208], ["N", "4b", 0.4807, 0.2608, 0.6877]], "relaxed_in": "r²SCAN", "starting_structure": "a calculated one from the Alexandria database"}, "values": {"electron_mass_mₑ": null, "hole_mass_mₑ": null}, "ground_state": {"method": "r²SCAN", "program": "dft", "energy_above_hull_meV_per_atom": 55, "magnetic_order": "ferromagnetic", "kind_of_order_is_decided_in_this_method": false}, "notes_on_the_results": {"notes": ["Electrons: 0.34 mₑ along b, 3.20 along a and 210 normal to the ab plane, with a harmonic mean of 0.91. Their density-of-states mass, that of one band with both spins which would hold as many carriers as all their valleys do, is 4.66 mₑ. At the edge's own wavevector, the next band of its spin lies 0.45 eV higher. Among the states within 0.1 eV of the edge, that vertical distance falls to about 0.27 eV. The other spin's edge lies about 0.90 eV higher.", "Holes: 0.93 mₑ along b, 1.07 at 2° from a and 13.8 at 2° from the normal to the ab plane, with a harmonic mean of 1.44. Their density-of-states mass, that of one band with both spins which would hold as many carriers as all their valleys do, is 1.29 mₑ. At the edge's own wavevector, the next band of its spin lies 0.21 eV lower. Among the states within 0.1 eV of the edge, that vertical distance falls to about 0.11 eV. The other spin's edge lies about 0.71 eV lower.", "With a gap under 0.1 eV the masses are unsure, since a slight error in the levels could close it, or change a light mass greatly.", "The remaining notes are on the crystal's structure and ground state.", "The crystal's relaxation began in space group R-3m with 16 atoms in the primitive cell, and didn't keep that symmetry.", "The magnetic order is undecided, since an order that lay near or below parallel spins in rougher runs has no final run on this structure."]}, "run_times": {"this_property": ["r²SCAN single point with band energies, 7 runs (16 atoms, 10×10×10 k-mesh, spin-polarised): from 8.7 min (bands at 320 k-points) to 30 min (bands at 70 k-points) on 16 vCPUs, summing to 1.7 h.", "BoltzTraP2, band interpolation and Boltzmann transport (16 atoms, 6 bands, 664 irreducible k-points): 33 s on 4 vCPUs (Intel Xeon).", "Together these used 27 vCPU-hours."]}}